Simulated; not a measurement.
{"formula": "C12H7Cl4NO2S", "space_group": "P-1", "property": "spin–orbit splittings at the band edges", "method": {"name": "r²SCAN with spin–orbit coupling", "program": "dft", "known_error": "In our tests on 11 semiconductors with no atom heavier than tellurium, r²SCAN's split-off energies were typically 5% under the measured ones (in Carrier and Wei, arXiv:cond-mat/0403409), while its gaps are usually too narrow, and its spin splittings have had only one test against measurement (Sakano et al., arXiv:1205.3005)."}, "notes": ["The bands, and so the gap, were made self-consistent with spin–orbit coupling, with no atom moved.", "The crystal has an inversion, which with time reversal keeps every level twofold, so no band's spins are split.", "Coordinates of k are in the reciprocal axes of the conventional cell.", "The remaining notes are on the crystal's structure and ground state.", "In a crystal of molecules, the gap in r²SCAN+rVV10 was typically 35 to 45% narrower than by G₀W₀ in our tests."], "values": {"r²SCAN_gap_without_the_coupling_eV": 3.25, "r²SCAN_gap_with_the_coupling_eV": 3.25, "valence_top_at": "zone-boundary point k = (0.5, 0, 0.5)", "conduction_bottom_at": "zone-boundary point k = (0, 0, 0.5)", "valence_spin_splitting_meV": 0, "valence_spin_splitting_coefficient_α_eV_Å": 0, "conduction_spin_splitting_meV": 0, "conduction_spin_splitting_coefficient_α_eV_Å": 0}, "structure": {"cell": {"a": 8.076, "b": 8.119, "c": 11.599, "alpha": 80.57, "beta": 74.24, "gamma": 77.26}, "sites": [["C", "2i", 0.0482, 0.0982, 0.2107], ["C", "2i", 0.0601, 0.1153, 0.8577], ["C", "2i", 0.0889, 0.9683, 0.8031], ["C", "2i", 0.1104, 0.7999, 0.1033], ["C", "2i", 0.2177, 0.0127, 0.1703], ["C", "2i", 0.239, 0.5026, 0.5297], ["C", "2i", 0.2508, 0.8631, 0.1168], ["C", "2i", 0.246, 0.3841, 0.4532], ["C", "2i", 0.3124, 0.6464, 0.4828], ["C", "2i", 0.3234, 0.4116, 0.331], ["C", "2i", 0.3936, 0.673, 0.3616], ["C", "2i", 0.3984, 0.5551, 0.285], ["H", "2i", 0.0223, 0.2137, 0.2529], ["H", "2i", 0.1688, 0.1635, 0.8687], ["H", "2i", 0.3081, 0.7366, 0.5433], ["H", "2i", 0.3276, 0.0608, 0.1794], ["H", "2i", 0.3244, 0.3216, 0.2713], ["H", "2i", 0.4549, 0.7828, 0.3273], ["H", "2i", 0.4794, 0.4761, 0.1148], ["O", "2i", 0.4283, 0.1425, 0.8898], ["O", "2i", 0.4803, 0.287, 0.0448], ["N", "2i", 0.4786, 0.5734, 0.161], ["S", "2i", 0.4704, 0.7566, 0.0771], ["Cl", "2i", 0.1408, 0.613, 0.041], ["Cl", "2i", 0.1425, 0.4728, 0.6817], ["Cl", "2i", 0.1582, 0.2027, 0.5069], ["Cl", "2i", 0.302, 0.8676, 0.7493]], "relaxed_in": "r²SCAN+rVV10", "starting_structure": "a measured one from the Crystallography Open Database"}, "ground_state": {"method": "r²SCAN+rVV10", "program": "dft", "energy_above_hull_meV_per_atom": 284, "magnetic_order": "none"}, "notes_on_the_results": {"notes": ["Without the coupling, neither edge is a threefold level that lies clear of the other bands, so no split-off energy is given."]}, "run_times": {"this_property": ["r²SCAN single point, 2 runs (54 atoms): 18 s (18 k-points) and 22 s (75 k-points) on 16 vCPUs.", "r²SCAN single point with band energies, 2 runs (54 atoms, 18 k-points): 16 s (bands at 45 k-points) and 29 s (bands at 95 k-points) on 16 vCPUs (AMD EPYC).", "r²SCAN+SOC single point with band energies (54 atoms, 18 k-points, with a search for the band edges over many further k-points): 19 s on 16 vCPUs (AMD EPYC).", "Together these used 28 vCPU-minutes."]}}